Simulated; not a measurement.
{"material": "Fm-3m BaF₂(111) on monolayer GaSe", "what": "A dielectric film's permittivity, and the inverse capacitance of its ideal interface, calculated in r²SCAN+rVV10", "check_against_measurements": "The interface capacitance from this method failed its check against measurements, so it is only an ideal, abrupt interface's and shouldn't be taken for a real device's. On six measured capacitors it did worse than guessing, being about 60 m²/F too low for two of amorphous Al₂O₃, for which sapphire stood in, and from 7 too low to 9 too high for the others. The permittivities were far better than guessing, but also missed the bars that were set beforehand: the static one through a few crystals with soft modes, and the electronic one narrowly.", "cell": {"method": "Both lattices are from r²SCAN+rVV10 in VASP, and the channel is strained to fit the film. This is the pair's smallest fit, whose faces needn't be those that would grow. The learned potential PET-MAD, with D3's dispersion, relaxed 32 placings and chose the endings and how the two lie, on a thicker channel that was then cut to one layer. r²SCAN+rVV10 in our DFT code then relaxed the stack to 0.01 eV/Å, within any symmetry that it nearly had, and with the channel's furthest plane of atoms held where that potential left it. The DFT runs have no spin. It wasn't searched for unstable modes, and nothing tests whether the two would react.", "film": {"bulk_lattice_lengths_A": [6.155, 6.155, 6.155], "atoms": 54, "thickness_between_outer_atoms_A": 19.4, "plane_at_the_interface_before_relaxing": "3 F"}, "channel": {"bulk_lattice_lengths_A": [3.76, 3.76, 16.028], "atoms": 16, "thickness_between_outer_atoms_A": 4.7, "plane_at_the_interface_before_relaxing": "4 Se", "strain_in_the_plane": "+0.2% and +0.2%"}, "shortest_distance_across": "3.14 Å, from the channel's Se to the film's F"}, "warnings": ["The film meets the channel with a bare cut of its crystal, whose atoms lack neighbours. A real, passivated face may lie further off, and each Å of vacuum adds 11.3 m²/F."], "definitions": "The permittivity is along the film's normal. For a film of thickness t, 1/C per area is t/(ε ε₀) plus this one interface's inverse capacitance, and a capacitor's other interface adds its own. t counts from where the film would begin if all its atoms had the density of its middle, and each Å by which that plane is moved into the film adds 11.29/ε m²/F. A negative value only means that the film acts thinner than t. The added oxide thickness is the same quantity in Å of SiO₂. The channel's quantum capacitance is left out, and is a further term in series, which can be far larger. Here t counts from 1.88 Å above the channel's highest atom. Our DFT code's own output counts t from the input's dielectric_boundary, midway between the two sides, so it prints another value.", "with_relaxed_ions": {"method": "r²SCAN+rVV10, on 4×4 k-points with 0.026 eV of Fermi–Dirac smearing. A charged sheet over the film draws in 3×10¹² electrons per cm², and the values come from a straight line through the potential's change in the film. The ions relax in its field, at 0 K, with the film free along its normal and in shear but clamped in its plane. In a first attempt the gate moved an atom by 0.85 Å, so the stack was relaxed more tightly beforehand. That moved atoms up to 1.01 Å from the structure below, and for these values t counts from 1.85 Å above the highest atom under the film.", "program": "Our DFT code (PAW, 500 eV)", "known_error": "The permittivity was a median of 4% from measurements at room temperature, on 39 crystals, but four of the five measured above 30 came out 18 to 110% too high. The inverse capacitance failed its check, and in trials on about 40 stacks a thicker film, a tighter relaxation or an electrode's finer k-mesh moved it by up to 0.8 m²/F, but for one that then fell into another structure.", "warnings": ["Some of these results are doubtful; see the notes after them."], "errors_from_the_lines_bend_and_any_leak_alone": {"permittivity": 0.02, "inverse_capacitance_m2_per_F": 0.05}, "static_permittivity": 7.39, "inverse_interface_capacitance_m2_per_F": 6.0, "added_oxide_thickness_A": 2.1, "notes_on_the_results": {"warnings": ["The structure below isn't a minimum, as a tighter relaxation moved atoms by up to 1.01 Å. The frozen values are from before that and the relaxed ones from after, so they differ by more than the ions' response."]}}, "with_frozen_ions": {"method": "r²SCAN+rVV10, on 4×4 k-points with 0.026 eV of Fermi–Dirac smearing. A charged sheet over the film draws in 3×10¹² electrons per cm², and the values come from a straight line through the potential's change in the film. The ions are frozen.", "program": "Our DFT code (PAW, 500 eV)", "known_error": "The permittivity was 5% too high on average, against 36 measured crystals. This inverse capacitance wasn't compared with measurements. A k-mesh twice as fine moved it by up to 0.3 m²/F on ten electrodes. VASP repeated it within 0.5 on five of the six stacks that had a value in both codes.", "warnings": ["Some of these results are doubtful; see the notes after them."], "errors_from_the_lines_bend_and_any_leak_alone": {"permittivity": 0.001, "inverse_capacitance_m2_per_F": 0.02}, "electronic_permittivity": 2.3, "inverse_interface_capacitance_m2_per_F": 8.8, "added_oxide_thickness_A": 3.0, "notes_on_the_results": {"warnings": ["The structure below isn't a minimum, as a tighter relaxation moved atoms by up to 1.01 Å. The frozen values are from before that and the relaxed ones from after, so they differ by more than the ions' response."]}}, "bulk_crystal": {"method": "The dielectric response of the film's bulk crystal in r²SCAN+rVV10, along the film's normal, at 0 K and in a fixed cell", "program": "our DFT code", "known_error": "Against measurements, the electronic value was 5% too high on average (41 crystals). The static one was a median of 5% off (43), but up to 60% too high where a mode is soft, and over three times too high in rutile.", "pressure_at_this_lattice_GPa": 0.2, "static_permittivity": 7.33, "electronic_permittivity": 2.3}, "structure": {"about": "As relaxed above. The first 54 atoms are the film's.", "cell_in_the_plane_A": [[0.0, 7.539], [-6.529, -3.769]], "symbols": "F Ba F F Ba F F Ba F F Ba F F Ba F F Ba F F Ba F F Ba F F Ba F F Ba F F Ba F F Ba F F Ba F F Ba F F Ba F F Ba F F Ba F F Ba F Se Ga Ga Se Se Ga Ga Se Se Ga Ga Se Se Ga Ga Se", "positions_A": "-4.25 0.00 33.01; -2.07 1.26 32.20; -4.25 2.51 31.29; -2.07 1.26 29.57; -4.25 2.51 28.66; -4.25 0.00 27.76; -4.25 2.51 25.98; -4.25 0.00 25.09; -2.07 1.26 24.20; -4.25 0.00 22.42; -2.07 1.26 21.53; -4.25 2.51 20.64; -2.07 1.26 18.86; -4.25 2.52 17.97; -4.25 0.00 17.07; -4.25 2.53 15.33; -4.25 0.00 14.44; -2.09 1.23 13.64; -6.42 3.77 33.01; -4.25 5.02 32.20; 0.11 2.51 31.29; -4.25 -2.51 29.57; 0.11 2.51 28.66; 0.11 0.00 27.76; -6.42 -1.26 25.98; 0.11 0.00 25.09; -4.25 -2.51 24.20; 0.11 0.00 22.42; -4.25 5.03 21.53; -6.42 -1.26 20.64; -4.25 5.02 18.86; 0.10 2.51 17.97; -6.42 3.77 17.05; 0.09 2.51 15.33; 0.11 0.00 14.41; -4.24 -2.48 13.65; -2.07 3.77 33.01; 0.11 5.02 32.20; -2.07 6.28 31.29; -6.42 1.26 29.57; -2.07 -1.26 28.66; -2.07 3.77 27.76; -2.07 6.28 25.98; -2.07 3.77 25.09; -6.42 1.26 24.20; -2.07 3.77 22.42; -6.42 1.26 21.53; -2.07 6.28 20.64; -6.42 1.26 18.86; -2.07 6.28 17.97; -2.07 3.77 17.05; -2.05 6.27 15.33; -2.07 3.77 14.41; -6.40 1.24 13.61; -1.19 5.84 6.00; -3.37 -1.70 7.15; -3.37 -1.71 9.59; -1.20 5.85 10.75; -1.19 2.07 6.00; -3.36 2.07 7.15; -3.35 2.07 9.58; -1.17 2.09 10.73; -4.45 3.96 6.00; -0.10 0.19 7.15; -0.10 0.19 9.58; -4.46 3.93 10.73; -4.45 0.19 6.00; -0.10 3.96 7.15; -0.10 3.97 9.59; -4.45 0.19 10.73"}, "run_times": ["structure search with the learned potential PET-MAD and D3 (86 atoms): 133 s on 16 vCPUs (AMD EPYC).", "r²SCAN+rVV10 relaxation of the stack in our DFT code (70 atoms): 168 s on 16 vCPUs (AMD EPYC).", "r²SCAN+rVV10 gating of the stack with frozen ions in our DFT code (70 atoms): 309 s on 16 vCPUs (AMD EPYC).", "r²SCAN+rVV10 gating of the stack with relaxed ions in our DFT code, 2 runs (70 atoms): 889 to 1,027 s each on 32 vCPUs (AMD EPYC).", "r²SCAN+rVV10 dielectric response of the bulk crystal in our DFT code (3 atoms): 16 s on 16 vCPUs (AMD EPYC)."]}